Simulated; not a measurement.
{"formula": "KTl2Co2F7", "space_group": "C2", "property": "band gap", "method": {"name": "HSE06, without phonons or spin–orbit coupling, but for the values that name the coupling", "program": "dft", "known_error": "In our tests on 44 magnetic insulators of 3d metals, HSE06 missed the measured gap, mostly an edge of absorption, by 0.7 eV on average, and was usually too wide."}, "notes": ["Whether the gap is direct is judged in the zone of the magnetic cell, which is twice as large as the crystal's primitive cell and folds its bands.", "Excitations within a partly filled d shell can absorb light far below this gap.", "That is with the moments along c, and is only an estimate, since a magnet's band edges may be other states in the two methods.", "The remaining notes are on the crystal's structure and ground state.", "The crystal's structure is within 0.1 Å of space group C2/m.", "r²SCAN+U can choose the wrong magnetic order, or give one to a crystal that really has none.", "With a U, an order of the d orbitals can distort a crystal far more than it really does."], "structure": {"cell": {"a": 22.125, "b": 4.093, "c": 4.092, "beta": 97.4}, "sites": [["K", "2a", 0, 0, 0], ["Tl", "4c", 0.1865, 0.0084, 0.1602], ["Co", "4c", 0.0926, 0.5047, 0.5642], ["F", "2b", 0, 0.5072, 0.5], ["F", "4c", 0.091, 0.0037, 0.5572], ["F", "4c", 0.0908, 0.5021, 0.0609], ["F", "4c", 0.1845, 0.4977, 0.6082]], "relaxed_in": "r²SCAN+U (U = 2.3 eV on Co)", "starting_structure": "a calculated one from the Alexandria database"}, "values": {"band_gap_eV": 4.24, "gap_type": "direct", "least_direct_gap_eV": 4.24, "band_gap_with_spin_orbit_eV": 4.04, "sizes_of_the_largest_moments_within_atomic_spheres_μB": {"Co": 2.63}}, "ground_state": {"method": "r²SCAN+U", "program": "dft", "energy_above_hull_meV_per_atom": 0, "band_gap_eV": 3.53, "band_gap_with_spin_orbit_eV": 3.33, "magnetic_order": "antiferromagnetic"}, "notes_on_the_results": {"notes": ["The gap with spin–orbit coupling is HSE06's, less the 0.20 eV that the coupling takes from the gap in r²SCAN+U on this structure.", "The remaining notes are on the crystal's structure and ground state.", "The crystal's relaxation began in space group I4/mmm with 12 atoms in the primitive cell, and didn't keep that symmetry."]}, "run_times": {"this_property": ["HSE06 single point with band energies (24 atoms, 18 k-points, bands at 7 k-points, spin-polarised): 57 s on 16 vCPUs (AMD EPYC)."]}}